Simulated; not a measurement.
{"formula": "C5H9FN2O3", "space_group": "P2_12_12_1", "property": "electric field gradients and quadrupole couplings", "method": {"name": "r²SCAN+rVV10", "program": "dft", "known_error": "In our tests on 74 crystals, 83 quadrupole couplings of various elements lay typically 10% from the measured ones, and within 25% four times in five, though small ones can be far off."}, "notes": ["The gradients are for atoms at rest. Vzz is the tensor's principal value of largest size. A coupling is the size of eQVzz/h, for the isotope's tabulated quadrupole moment Q (Stone, IAEA, INDC(NDS)-0833, 2021). A site's number counts its element's sites in the structure's order.", "Our tests had no ²H, and no ¹⁴N in a molecule. Where water or a CH₃, NH₃ or NH₄ group turns, a measured coupling is an average, and can be far smaller.", "The remaining notes are on the crystal's structure and ground state.", "In a crystal of molecules, the gap in r²SCAN+rVV10 was typically 35 to 45% narrower than by G₀W₀ in our tests."], "caution": "Some of these results are doubtful; see the notes after them.", "structure": {"cell": {"a": 4.975, "b": 9.073, "c": 15.956}, "sites": [["C", "4a", 0.0632, 0.1067, 0.4108], ["C", "4a", 0.0873, 0.0451, 0.4985], ["C", "4a", 0.1456, 0.8302, 0.7378], ["C", "4a", 0.1473, 0.0497, 0.2564], ["C", "4a", 0.1634, 0.9954, 0.3473], ["H", "4a", 0.0543, 0.592, 0.2564], ["H", "4a", 0.0289, 0.8494, 0.2092], ["H", "4a", 0.0406, 0.8957, 0.3529], ["H", "4a", 0.1173, 0.4608, 0.9036], ["H", "4a", 0.1257, 0.1294, 0.7133], ["H", "4a", 0.13, 0.0347, 0.8631], ["H", "4a", 0.1758, 0.21, 0.4075], ["H", "4a", 0.189, 0.9523, 0.138], ["H", "4a", 0.1798, 0.4745, 0.4865], ["O", "4a", 0.051, 0.3585, 0.8077], ["O", "4a", 0.1831, 0.9712, 0.0283], ["O", "4a", 0.1907, 0.7076, 0.7733], ["N", "4a", 0.1348, 0.5099, 0.9612], ["N", "4a", 0.1893, 0.9212, 0.2007], ["F", "4a", 0.2072, 0.6401, 0.107]], "relaxed_in": "r²SCAN+rVV10", "starting_structure": "a measured one from the Crystallography Open Database"}, "values": {"sites": {"C1": {"Vzz_1e21_V_per_m2": 5.67, "asymmetry": 0.19}, "C2": {"Vzz_1e21_V_per_m2": 3.81, "asymmetry": 0.3}, "C3": {"Vzz_1e21_V_per_m2": 3.72, "asymmetry": 0.19}, "C4": {"Vzz_1e21_V_per_m2": 3.35, "asymmetry": 0.42}, "C5": {"Vzz_1e21_V_per_m2": -1.07, "asymmetry": 0.89}, "H1": {"Vzz_1e21_V_per_m2": 2.47, "asymmetry": 0.07, "isotope": "2H", "quadrupole_coupling_size_MHz": 0.171, "highest_NQR_line_MHz": 0.131}, "H2": {"Vzz_1e21_V_per_m2": 2.49, "asymmetry": 0.05, "isotope": "2H", "quadrupole_coupling_size_MHz": 0.172, "highest_NQR_line_MHz": 0.131}, "H3": {"Vzz_1e21_V_per_m2": 2.67, "asymmetry": 0.07, "isotope": "2H", "quadrupole_coupling_size_MHz": 0.184, "highest_NQR_line_MHz": 0.142}, "H4": {"Vzz_1e21_V_per_m2": 2.91, "asymmetry": 0.18, "isotope": "2H", "quadrupole_coupling_size_MHz": 0.201, "highest_NQR_line_MHz": 0.16}, "H5": {"Vzz_1e21_V_per_m2": 2.23, "asymmetry": 0.06, "isotope": "2H", "quadrupole_coupling_size_MHz": 0.154, "highest_NQR_line_MHz": 0.118}, "H6": {"Vzz_1e21_V_per_m2": 2.69, "asymmetry": 0.04, "isotope": "2H", "quadrupole_coupling_size_MHz": 0.186, "highest_NQR_line_MHz": 0.141}, "H7": {"Vzz_1e21_V_per_m2": 2.58, "asymmetry": 0.1, "isotope": "2H", "quadrupole_coupling_size_MHz": 0.178, "highest_NQR_line_MHz": 0.138}, "H8": {"Vzz_1e21_V_per_m2": 2.45, "asymmetry": 0.03, "isotope": "2H", "quadrupole_coupling_size_MHz": 0.169, "highest_NQR_line_MHz": 0.128}, "H9": {"Vzz_1e21_V_per_m2": 3.17, "asymmetry": 0.15, "isotope": "2H", "quadrupole_coupling_size_MHz": 0.219, "highest_NQR_line_MHz": 0.172}, "O1": {"Vzz_1e21_V_per_m2": -13.6, "asymmetry": 0.36, "isotope": "17O", "quadrupole_coupling_size_MHz": 8.44, "highest_NQR_line_MHz": 2.47}, "O2": {"Vzz_1e21_V_per_m2": -12.5, "asymmetry": 0.68, "isotope": "17O", "quadrupole_coupling_size_MHz": 7.75, "highest_NQR_line_MHz": 2.16}, "O3": {"Vzz_1e21_V_per_m2": -11.5, "asymmetry": 0.69, "isotope": "17O", "quadrupole_coupling_size_MHz": 7.12, "highest_NQR_line_MHz": 1.98}, "N1": {"Vzz_1e21_V_per_m2": -4.96, "asymmetry": 0.46, "Vzz_axis": "at 90° to the line to its nearest atom, an H", "isotope": "14N", "quadrupole_coupling_size_MHz": 2.45, "highest_NQR_line_MHz": 2.12}, "N2": {"Vzz_1e21_V_per_m2": 2.64, "asymmetry": 0.15, "Vzz_axis": "towards a neighbouring C", "isotope": "14N", "quadrupole_coupling_size_MHz": 1.3, "highest_NQR_line_MHz": 1.03}, "F": {"Vzz_1e21_V_per_m2": 27.9, "asymmetry": 0.04}}}, "ground_state": {"method": "r²SCAN+rVV10", "program": "dft", "energy_above_hull_meV_per_atom": 164, "magnetic_order": "none"}, "notes_on_the_results": {"notes": ["By Löwdin's projections, N1's p orbital along the axis of Vzz holds 1.59 electrons, and the two across it 1.31 each on average; N2's p orbital along the axis of Vzz holds 1.26 electrons, and the two across it 1.42 each on average. These counts move charge from anions to cations, so they compare only between sites with like neighbours, and to about 0.03 electron. In our tests such counts followed large changes of a gradient, but not always those of about 10%.", "Where the asymmetry is near 1, Vzz's sign and axis say little."]}, "run_times": {"this_property": ["r²SCAN+rVV10 single point with electric field gradients (80 atoms, 60 k-points): 62 s on 16 vCPUs (Intel Xeon).", "r²SCAN+rVV10 single point (80 atoms, 60 k-points): 33 s on 16 vCPUs (AMD EPYC).", "Together these used 25 vCPU-minutes."]}}